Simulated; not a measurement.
{"formula": "TbBi", "space_group": "Fm-3m", "property": "band gap", "method": {"name": "HSE06, without phonons or spin–orbit coupling", "program": "our DFT code", "known_error": "In our tests HSE06 closed several narrow gaps, of up to 0.3 eV, and an optical one of 0.75 eV. A zero can also be false where the real crystal has a lower symmetry."}, "notes": ["The remaining notes are on the crystal's structure and ground state.", "Tb is calculated as trivalent, with its 4f electrons held in the core, so their moment and levels are left out. Its PAW file is pslibrary's, regenerated with an added f projector that was set by agreement with VASP.", "The ground state's values with spin–orbit coupling are our DFT code's without it, plus the changes that VASP finds in r²SCAN, since our DFT code can't add it with our PAW files that hold 4f electrons in the core."], "structure": {"cell": {"a": 6.292}, "sites": [["Tb", "4a", 0, 0, 0], ["Bi", "4b", 0.5, 0.5, 0.5]], "relaxed_in": "r²SCAN+rVV10", "starting_structure": "a measured one from the Crystallography Open Database"}, "values": {"band_gap_eV": 0.0}, "ground_state": {"method": "r²SCAN+rVV10", "program": "our DFT code", "energy_above_hull_meV_per_atom": 0, "band_gap_eV": 0.0, "band_gap_with_spin_orbit_eV": 0.0, "magnetic_order_without_4f_moments": "none"}, "run_times": {"this_property": ["Our DFT code, HSE06 single point with band energies (2 atoms, 6×6×6 k-mesh, bands at 1 k-point): 11 s on 16 vCPUs (AMD EPYC)."]}}